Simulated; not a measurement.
{"property": "binding of a point defect to a dislocation", "host": "SiC", "host_structure": "4H", "dislocation": "basal 90° Shockley partial", "burgers_vector": "1/3⟨1-100⟩, 1.78 Å long", "line": "⟨11-20⟩", "glide_plane": "(0001)", "core": "C core", "form": "glide set, with the single-period reconstruction, which in r²SCAN lies 0.08 eV/Å above the lowest form found", "defect": "N in place of Si", "series": ["Substitutes for Si, and its vacancy, at the basal 90° Shockley partial (C core; single period) in 4H-SiC, by defect", "N in place of Si at the dislocations of 4H-SiC, by dislocation"], "definition": "The defect's energy in the perfect crystal less that at its best place found at the core, each over the same cell without it, so that a positive value means attraction. The defect is defined by the atoms added and removed, and may take any shape. The main value has the Fermi level at the middle of each method's own gap, and on each side the charge that HSE06 makes stable there, among those found. The cores' own bands keep their filling. The guest has left its site and is bonded to Si, as when it changes places with a neighbour, both at the core and in the perfect crystal. No start had the guest and that neighbour far apart, which may be lower still.", "cell": "A periodic cell of 896 atoms, 12.3 Å long along the line, has two straight dislocations of opposite sign, joined by a ribbon of single Shockley stacking fault. Each lies 19 Å from the nearest other, and the cell was strained to cancel its mean stress, except along the line. The two cores are chemically unlike. One dislocation takes the defect.", "method": "Plane-wave PAW DFT in our DFT code, at 0 K, with no vibrations or spin–orbit coupling. Every run has a cutoff of 330 eV (the middle of its fade, and below the program's default for many elements) and Gaussian smearing of 0.01 eV. r²SCAN relaxed the structures, at its own lattice. The values in HSE06 and a dielectric-dependent r²SCAN hybrid (15.1% exact exchange, which is 1/ε∞ in r²SCAN) are single points on those. Each supercell's energy follows our DFT code's search for lower electronic states, magnetic ones included. The reference is a perfect supercell of 896 atoms with the same length along the line. Forces are under 0.02 eV/Å, at the k-point (¼, ¼, ¼). Charged cells have Kumagai and Oba's correction, with r²SCAN's static permittivity (a mean of 10.0), and the two cells are aligned by the potential at the atoms farthest from the cores. A charge counts only where our own test finds its carriers bound to the defect, and not spread through the cell or along a core. A carrier that only a hybrid's own relaxation would trap is missed.", "search": "At the core the learned potential PET-MAD made 56 relaxations, from unlike sites and from random leaps. At each charge of the main search another learned potential relaxed 36 starts. DFT relaxed 33 structures: the lowest of those and some sites picked for their strain or bonding, and at other charges its own lowest and some with a bond opened, and some in which the guest had changed places with a neighbour, on selected bonds only. The perfect crystal was searched likewise, with 15 in DFT, some from such a change of places.", "known_errors": "This kind of calculation missed its small check against measurements. In Si, r²SCAN binds neutral O 44% and neutral B 90% more strongly than measured, and neutral Au 53% more weakly, though measurements average over sites. A weaker check of sites, mostly against images of nitride alloys, passed with 9 of 10: in eight cases in GaN, AlN and diamond (four from one experiment) r²SCAN puts the solute on the observed side of the core, as its size alone would, and in GaN it picks the dislocation that gathers more Al, but not the one that gathers more Mg. Binding energies in other hosts, and the charge levels, are unchecked. In 15 repeats, a cell with 1.8 times the atoms changed r²SCAN's binding by 0.025 eV (3%) on average, and by up to 0.08 eV (20%) for a charged dopant in GaAs. In 5, a longer line changed it by 0.016 eV (1%) on average. In 29 random cases, two searches from different seeds, one twice as wide and neither with exchanges of atoms, gave main values within 0.05 eV in 25. For a vacancy and an interstitial in SiC they differed by 0.6 and 0.7 eV (19 and 66%). In 6 cases the energy at some charge differed by over 0.1 eV, so the other charges and the levels are less sure. On 67 bindings in 14 semiconductors, r²SCAN in VASP differed by 0.024 eV (2%) on average, and at most by 0.18 eV (43%), for Cu in InP. That leaves out five in which VASP ended in another spin state, and those in which it gave no value. In 58 tests of r²SCAN, PBEsol and RPBE on small cells, these settings gave forces within 0.5% of those at 600 eV with the default cores.", "charge": {"at_the_core": 1, "in_the_perfect_crystal": 1}, "by_place": {"about": "r²SCAN's binding at each unlike place that it relaxed, with the charge +1 there and in the perfect crystal. In the crystal the guest has changed places with a neighbour, so a place where it has kept its site is omitted, unless that is the best. Where the guest has left its site, x and y are its own, and the volume is that site's. The crystal has hexagonal and cubic sites, and the reference is the lower, so a place of the other sort includes their difference.", "columns": ["x from the core's middle (Å)", "y", "the clean site's volume (% over the crystal's)", "nearest atoms", "binding (eV)"], "rows": [[0.3, -2.8, -5.9, "3 Si at 1.72–1.73 Å"], [-0.6, -0.3, 2.1, "1 C + 2 Si at 1.55–1.80 Å", 0.83], [0.5, -2.6, -5.9, "1 C + 3 Si at 1.65–1.99 Å", 0.7], [0.7, 0.0, -5.9, "1 C + 2 Si at 1.60–1.90 Å", 0.19]]}, "structures_in_r²SCAN": {"about": "Of the main states. Atoms are given in Å from the guest, with z along the line, and at the core y normal to (0001). The crystal's nearest neighbours are 1.89 Å apart. A Löwdin charge depends on its basis, and suits only a comparison of the two places.", "clean_core": {"period_ang": 3.08, "in_6.16_ang_of_line": {"rings_of_3_4_5_or_7_atoms": {"5": 2, "7": 6}, "atoms_without_their_four_usual_neighbours": {"C bonded to 1 C and 3 Si": 4}}, "shortest_and_longest_bonds_ang": {"Si–C": [1.82, 1.99], "C–C": [1.72, 1.72]}, "least_and_greatest_bond_angle_deg": [96, 134]}, "at_the_core": {"ang_from_the_core's_middle": 2.8, "side": "the extra half-plane's (compressed)", "clean_site's_Voronoi_volume_percent_over_the_crystal's": -5.9, "clean_site's_neighbours": {"C": 4}, "electron's_potential_energy_at_the_clean_site_over_the_far_atoms'_eV": 0.25, "nearest_atoms": "3 Si at 1.72–1.73 Å", "ang_off_its_site": 2.15, "host_atoms_that_moved_over_0.3_bonds": 1, "Lowdin_charge_e": -0.98, "moment_added_to_the_cell_muB": 0.0, "charge_correction_eV": 0.07, "shape": "The guest has left its site and is bonded to Si, as when it changes places with a neighbour. The clean site is the one that it has left.", "atoms": ["N 0.00 0.00 0.00", "Si 0.84 0.74 -1.31", "Si -1.54 0.77 -0.02", "Si 0.06 -1.72 0.12", "C 1.04 0.96 2.27", "C 0.46 2.56 -0.96", "C -1.11 2.60 -0.32", "C -2.39 0.20 1.53", "C -1.68 -2.31 0.07", "C 0.96 -2.32 -1.39", "C 0.10 0.09 -2.88", "C 2.59 0.25 -1.27", "C -2.45 0.21 -1.54", "C 0.93 -2.28 1.66", "C 2.38 0.38 1.86", "C 0.22 0.18 3.20", "C 0.55 2.38 2.15", "Si -2.53 -1.66 -1.48"]}, "in_the_perfect_crystal": {"nearest_atoms": "3 Si at 1.78 Å", "ang_off_its_site": 2.16, "host_atoms_that_moved_over_0.3_bonds": 1, "Lowdin_charge_e": -0.95, "moment_added_to_the_cell_muB": 0.0, "charge_correction_eV": 0.07, "shape": "The guest has left its site and is bonded to Si, as when it changes places with a neighbour.", "atoms": ["N 0.00 0.00 0.00", "Si 0.20 -1.77 0.00", "Si -0.67 0.68 1.50", "Si -0.67 0.68 -1.50", "C 2.48 0.89 0.00", "C -2.44 0.09 1.55", "C -2.44 0.09 -1.55", "C -0.65 -2.42 1.54", "C -0.65 -2.42 -1.54", "C -0.62 2.57 1.51", "C -0.62 2.57 -1.51", "C 0.26 0.10 3.03", "C 0.26 0.10 -3.03", "C 1.98 -2.39 0.00", "C 2.87 0.22 1.32", "C 2.87 0.22 -1.32", "C 2.11 2.37 0.00"]}}, "run_times": ["r²SCAN relaxation of the host alone in the dipole's cell, with a search for lower electronic states, in our DFT code (896 atoms): 529 s on 32 vCPUs (AMD EPYC).", "a search of a defect's sites and shapes, with the learned potential PET-MAD, 2 runs (896 atoms): 293 to 385 s each on 16 vCPUs (AMD EPYC, Intel Xeon).", "r²SCAN relaxation of the defect in the dipole's cell, with a search for lower electronic states, in our DFT code, 33 runs (896 atoms): 33 to 171 s each on one H100.", "relaxations with a learned potential, and not DFT, 9 runs (896 atoms): 8 to 19 s each on one shared H100.", "r²SCAN relaxation of the host after the guest has left, in the dipole's cell, with a search for lower electronic states, in our DFT code, 6 runs (896 atoms): 35 to 52 s each on one H100.", "HSE06 single point of the defect in the dipole's cell, with a search for lower electronic states, in our DFT code, 2 runs (896 atoms): 61 to 67 s each on one H100.", "HSE06 single point of the host alone in the dipole's cell, with a search for lower electronic states, in our DFT code (896 atoms): 61 s on one H200.", "r²SCAN relaxation of carriers that the clean core traps, in the dipole's cell, with a search for lower electronic states, in our DFT code, 2 runs (896 atoms): 3,020 to 3,118 s each on 32 vCPUs (AMD EPYC).", "dielectric-dependent r²SCAN hybrid single point of the defect in the dipole's cell, with a search for lower electronic states, in our DFT code (896 atoms): 85 s on one H100.", "dielectric-dependent r²SCAN hybrid single point of the host alone in the dipole's cell, with a search for lower electronic states, in our DFT code (896 atoms): 83 s on one H100.", "r²SCAN relaxation of the host alone in the perfect supercell, with a search for lower electronic states, in our DFT code (896 atoms): 455 s on 32 vCPUs (AMD EPYC).", "r²SCAN relaxation of the defect in the perfect supercell, with a search for lower electronic states, in our DFT code, 15 runs (896 atoms): 33 to 74 s each on one H100.", "HSE06 single point of the defect in the perfect supercell, with a search for lower electronic states, in our DFT code, 3 runs (896 atoms): 64 to 81 s each on one H100.", "HSE06 single point of the host alone in the perfect supercell, with a search for lower electronic states, in our DFT code (896 atoms): 61 s on one H200.", "dielectric-dependent r²SCAN hybrid single point of the defect in the perfect supercell, with a search for lower electronic states, in our DFT code (896 atoms): 87 s on one H100.", "dielectric-dependent r²SCAN hybrid single point of the host alone in the perfect supercell, with a search for lower electronic states, in our DFT code (896 atoms): 88 s on one H100."]}